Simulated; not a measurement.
{"formula": "Mn4GaAlC2", "space_group": "P-6m2", "property": "orbital make-up of the electronic states", "method": {"name": "r²SCAN, with Löwdin's projections of the states", "program": "our DFT code", "known_error": "In our tests on 61 crystals, our DFT code and VASP agreed within 0.05 eV on a centre and 1 point on a share nine times in ten, but another choice of orbitals often changes a share by 10 to 60% of itself, and typically moves a centre by 0.1 eV, or by 0.3 for an early metal's d and 0.7 for a metal's p."}, "notes": ["Our DFT code projects the states on free atoms' orbitals, made orthogonal by Löwdin's method, and our own script averages over energy, so counts and shares are approximate.", "A shell's centre is the mean energy of the middle 80% of its filled states, over all its element's atoms, and its marks are the means around their 10% and 90% points. Its count includes its share of the bonds, so a formally empty shell has one too.", "Energies are from the Fermi level, and states are counted down to −12 eV, or −17 for Ga 4s, Ga 4p, Al 3p and C 2p. A shell may have gaps between its marks, so its centre is a mean and needn't be a level. Weight in a distant band can pull a mark far out, and the centre too.", "Densities of states are of both spins, and are converged to about 5%, except beside narrow peaks and in dips. Those at the Fermi level are averaged over about 0.1 eV, so beside a steep edge they take in its tail.", "The rest of the states lies in shells that aren't named, such as most elements' outer s, or in no orbital, as between the atoms. Most metals' empty p shells aren't projected on, so their neighbours' counts and shares take in part of that weight.", "The remaining notes are on the crystal's structure and ground state.", "r²SCAN can give a metal moments that are too large, or that the real one lacks, and can choose the wrong order."], "values": {"filled_shells": {"Mn 3d": {"electrons_per_atom": 5.6, "centre_eV": -2.83, "lower_mark_eV": -5.6, "upper_mark_eV": -0.9}, "Ga 4s": {"electrons_per_atom": 1.2, "centre_eV": -6.85, "lower_mark_eV": -10.2, "upper_mark_eV": -2.9}, "Ga 4p": {"electrons_per_atom": 2.4, "centre_eV": -3.97, "lower_mark_eV": null, "upper_mark_eV": -1.0}, "Al 3p": {"electrons_per_atom": 2.4, "centre_eV": -3.79, "lower_mark_eV": -7.8, "upper_mark_eV": -1.0}, "C 2p": {"electrons_per_atom": 3.4, "centre_eV": -5.3, "lower_mark_eV": -7.1, "upper_mark_eV": -3.0}}, "states_at_the_fermi_level_per_eV_per_atom": 0.36, "mean_states_per_eV_per_atom_in_ranges_from_the_fermi_level": {"−1.5 to 0 eV": 0.53, "−0.3 to 0 eV": 0.39, "0 to 0.3 eV": 0.22, "0 to 1.5 eV": 0.44}, "shares_at_the_fermi_level_percent": {"Mn 3d": 84, "Al 3p": 4, "Ga 4p": 4, "C 2p": 2, "the rest": 6}, "states_at_the_fermi_level_per_eV_per_atom_of_its_element": {"Mn 3d": 0.6, "Ga 4s": 0.007, "Ga 4p": 0.1, "Al 3p": 0.11, "C 2p": 0.036}}, "structure": {"cell": {"a": 2.866, "c": 12.692}, "sites": [["Mn", "2g", 0, 0, 0.3338], ["Mn", "2h", "1/3", "2/3", 0.1632], ["Ga", "1a", 0, 0, 0], ["Al", "1d", "1/3", "2/3", 0.5], ["C", "2i", "2/3", "1/3", 0.2488]], "relaxed_in": "r²SCAN", "starting_structure": "a calculated one, made by putting other elements into a structure from the Materials Project or the Crystallography Open Database and relaxing it with the learned potential PET-OMat"}, "ground_state": {"method": "r²SCAN", "program": "our DFT code", "energy_above_hull_meV_per_atom": 4, "magnetic_order": "antiferromagnetic"}, "notes_on_the_results": {"notes": ["Part of Ga 4p lies far down, among the s bands, which pull its lower mark down to −8.8 eV, so that isn't given as a value.", "Within 1.5 eV of the Fermi level the density of states, per eV and atom and averaged over about 0.1 eV, is highest (0.86) at −1.35 eV. It stays above half of that from −2.83 to −0.68 eV, which reaches beyond those 1.5 eV. Within 1.5 eV of the Fermi level it is lowest (0.21) at +0.15 eV."]}, "run_times": {"this_property": ["Our DFT code, r²SCAN single point with density of states (8 atoms, 588 k-points, 4,056-point k-mesh for the density of states, spin-polarised): 39 s on 16 vCPUs (AMD EPYC)."]}}